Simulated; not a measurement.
{"formula": "K2Ni(CO3)2", "space_group": "R-3m", "property": "altermagnetism and spin splitting", "method": {"name": "r²SCAN+U (U = 2.4 eV on Ni)", "program": "dft", "known_error": "Its classing of a given order agreed with a second analysis for all 137 antiferromagnets in our tests, so it is as sure as the calculated order and structure."}, "notes": ["These values belong to the calculated collinear order, which may well not be the real one, and another order would have others.", "The remaining notes are on the crystal's structure and ground state.", "In our tests on oxides of divalent Mn or Ni, the gap in r²SCAN with a U was mostly too narrow, by up to 1.8 eV.", "r²SCAN+U can choose the wrong magnetic order, or give one to a crystal that really has none."], "structure": {"cell": {"a": 5.134, "c": 17.15}, "sites": [["K", "6c", 0, 0, 0.21], ["Ni", "3a", 0, 0, 0], ["C", "6c", 0, 0, 0.4034], ["O", "18h", 0.1449, 0.8551, 0.5942]], "relaxed_in": "r²SCAN+U (U = 2.4 eV on Ni)", "starting_structure": "a calculated one from the Alexandria database"}, "values": {"is_altermagnet": false, "largest_spin_moment_within_a_sphere_μB": 1.76}, "ground_state": {"method": "r²SCAN+U", "program": "dft", "energy_above_hull_meV_per_atom": 24, "magnetic_order": "antiferromagnetic"}, "notes_on_the_results": {"notes": ["In the calculated order, spins are opposed in 2/3 of the Ni–Ni pairs at 5.13 Å and in 2/3 at 6.44 Å. The real crystal's pattern can be another.", "It isn't an altermagnet, since a translation takes one spin's atoms to the other's, which makes the two spins' bands the same at every k-point. None of the orders that were searched is one."]}}